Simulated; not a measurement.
{"film": "borophosphosilicate glass with three B and two P to 14 Si", "guest": "K", "charge": "+1", "method": "Plane-wave PAW DFT in our DFT code, at Γ, in fixed periodic cells with one added atom of the guest. Many starts were proposed by a learned potential, and r²SCAN found every structure here, with a cutoff of 330 eV, coarse grids and a held total spin. Energies are single points at those structures, with a free spin and the program's search for lower electronic states, in r²SCAN, r²SCAN+rVV10 and PBEsol at 570 eV, and in HSE06 and DD-PBE0 at 510 eV. (The cutoffs are smooth, and the program's warnings quote their upper ends, 10% higher.) Another method may prefer another site, spin or path than r²SCAN's. DD-PBE0 is PBE0 with 1/ε∞ of exact exchange, here 0.46. A full shell with a wide gap was tested for a magnetic state only in r²SCAN. There is no spin–orbit coupling, and no thermal or zero-point term. A cell's highest filled and lowest empty Kohn–Sham levels are given where they lie at the guest, shifted for its images, which can put them outside the gap.", "cells": "The film is modelled by 5 periodic cells, with no surface, which were chosen from 12 for a low energy and a wide gap. Each was built from chosen groups, with no dangling bond, by Wooten, Winer and Weaire's bond switching on our own rough springs, at a chosen 2.18 g/cm³, so its chemistry is assumed, and a deposited film has more defects. The learned potential PET-MAD-S 1.6 then relaxed each, with or without a brief anneal, and kept whichever of 40 or more local disturbances lowered it, and r²SCAN+rVV10 relaxed it to zero stress. This record uses 2 of them.", "check_against_measurements": "This film and charge haven't been checked. In the method's main check, which it missed, singly charged ions' barriers in SiO₂ and As₂Se₃ were about a quarter too low. Six looser comparisons were from 56% too low to 31% too high, and four disputed or doubtful measurements were missed by factors of 2 to 9.", "known_errors": "Cells' barriers scatter by a median 21% of their mean. A missed chain leaves a barrier too high, and a missed site too low. Searched twice as hard from another seed, 11 barriers under 2.8 eV moved by a mean of 7% (37% at worst). Higher ones are usually too high: 11 moved by a mean of 12% (39% at worst), mostly downwards. The RPA, at r²SCAN's structures, differed from 113 full shells' barriers by a mean of 4%, and VASP's r²SCAN from 14 barriers by 1%. In cells four times as large, 9 barriers at charge +1 moved by a mean of 1.4%, and 3 other saddles weren't found again. Real films have rarer and deeper traps, and other defects, than a few small cells do.", "film_alone": {"atoms_in_a_cell": {"Si": 28, "B": 6, "P": 4, "O": 75}, "density_g_per_cm3": 2.26, "r²SCAN_permittivity_at_Γ_as_a_median_of_three_cells": {"static": 3.95, "optical": 2.19}, "gap_at_Γ_eV": {"r²SCAN": 5.89, "r²SCAN+rVV10": 5.76, "PBEsol": 5.25, "HSE06": 7.01, "DD-PBE0": 9.91}}, "definitions": "A cell's barrier is the highest top on the lowest chain of hops found that takes the guest from its lowest site to a site at least 10 Å away, and counts from the lowest site. The search, in r²SCAN, pulled the guest from the low sites in many directions, ran elastic bands between some of them, converged the saddles that mattered, and relaxed to both sides of each. The other methods were run only at the first site and r²SCAN's one or two highest tops, so they can miss their own highest. It's that atom's own barrier, with no field and no other defect. The charge is the whole cell's, and the barrier has no correction for its images. The film's strain energy is that of its atoms as they stand, with the guest taken away, over the untouched film. Its lasting change compares the last site with the first, each emptied and relaxed. Two of the film's atoms count as bonded up to 0.33 Å over their covalent radii's sum, unless both are Si, Ge, B or P and they share two or more N, O or C neighbours. A bond is listed as broken or made only if their distance also changes by over 0.5 Å, and a metal's contacts with metals, Si or Ge aren't listed.", "this_charge's_mean_energy_over_the_stablest_at_mid-gap_eV": {"r²SCAN": 0.0, "HSE06": 0.0}, "mean_barrier_eV": {"r²SCAN": 1.99, "r²SCAN+rVV10": 1.97, "PBEsol": 1.87, "HSE06": 2.05, "DD-PBE0": 2.04}, "methods_spread_percent_of_r²SCAN's": 9, "methods_agree_on_the_cells'_order": true, "rates": {"about": "log₁₀ of the rate a second of such a move, from each method's mean barrier, with an assumed prefactor of 10¹³ a second, no field, and the film and the charge unchanged. An error of 0.2 eV is 1.5 powers of ten at 400 °C.", "100 °C": {"r²SCAN": -13.9, "r²SCAN+rVV10": -13.6, "PBEsol": -12.3, "HSE06": -14.7, "DD-PBE0": -14.6, "r²SCAN's_slowest_and_fastest_cells": [-16.7, -11.1]}, "400 °C": {"r²SCAN": -1.9, "r²SCAN+rVV10": -1.7, "PBEsol": -1.0, "HSE06": -2.3, "DD-PBE0": -2.3, "r²SCAN's_slowest_and_fastest_cells": [-3.5, -0.4]}}, "by_cell": {"cell 1": {"search": "116 pulls and 3 bands met 24 sites and 13 converged saddles, in 5,995 force calls, of which the last 4,339 gained little or nothing.", "barrier_eV": {"r²SCAN": 1.78, "r²SCAN+rVV10": 1.76, "PBEsol": 1.69, "HSE06": 1.86, "DD-PBE0": 1.88, "RPA on r²SCAN's orbitals, at Γ only, with a screening cutoff of 400 eV": 1.8}, "r²SCAN": {"lowest_site": {"film's_bonds_changed": "none", "neighbours_Å": "O 2.47, O 2.60, O 2.79, O 2.80, O 2.85, O 3.28", "guest's_Bader_charge_e": 0.91, "cell's_moment_μB": 0, "film's_strain_energy_eV": 0.27, "atoms_within_3.6_Å_of_the_guest_xyz": "O 1.22 -2.14 0.23; O 0.19 1.00 -2.39; O -1.11 -1.84 -1.77; O -1.09 2.28 1.21; O 1.28 1.74 1.86; O -2.08 -2.46 0.61; Si 0.36 2.98 1.43; Si -1.62 -3.07 -0.81"}, "highest_top": {"distance_from_the_lowest_site_Å": 7.9, "film's_bonds_changed_since_then": "none", "neighbours_Å": "O 2.53, O 2.69, O 2.72, O 2.77, O 3.00, O 3.18", "guest's_Bader_charge_e": 0.9, "cell's_moment_μB": 0, "film's_strain_energy_eV": 0.53, "atoms_within_3.6_Å_of_the_guest_xyz": "O -0.51 -1.77 1.73; O -0.03 0.17 -2.68; O -0.59 2.30 -1.33; O 0.81 0.17 2.64; O -0.33 -2.95 -0.42; Si 0.40 1.72 -2.47; O 1.91 1.72 -1.87; Si 0.69 -1.45 2.81; B -1.89 2.55 -0.94; B 2.67 2.00 -0.76; P -0.88 -3.16 1.05; B 1.74 1.17 2.80; O 2.15 2.80 0.23; O -1.40 -2.02 -2.62"}, "hops": [{"top_eV": 1.44, "neighbours_at_the_top_Å": "O 2.67, O 2.73, O 2.79, O 2.84, O 2.95, O 3.02, O 3.22", "next_site_eV": 0.87, "neighbours_there_Å": "O 2.67, O 2.74, O 2.84, O 3.00, O 3.07, O 3.11, O 3.13", "guest_moves_Å": 6.7, "film's_largest_move_Å": 1.2, "lesser_sites_passed": 4}, {"top_eV": 1.78, "neighbours_at_the_top_Å": "O 2.53, O 2.69, O 2.72, O 2.77, O 3.00, O 3.18", "next_site_eV": 0.49, "neighbours_there_Å": "O 2.63, O 2.86, O 2.95, O 3.21, O 3.23", "guest_moves_Å": 8.2, "film's_largest_move_Å": 0.2}], "film's_bonds_changed_at_the_end": "none", "lasting_change_in_the_film_eV": 0.0}}, "cell 2": {"search": "87 pulls and 5 bands met 24 sites and 14 converged saddles, in 5,315 force calls, of which the last 3,721 gained little or nothing.", "barrier_eV": {"r²SCAN": 2.2, "r²SCAN+rVV10": 2.19, "PBEsol": 2.05, "HSE06": 2.23, "DD-PBE0": 2.2}, "r²SCAN": {"lowest_site": {"film's_bonds_changed": "none", "neighbours_Å": "O 2.60, O 2.63, O 2.71, O 2.83, O 2.90, O 3.00", "guest's_Bader_charge_e": 0.91, "cell's_moment_μB": 0, "film's_strain_energy_eV": 0.38, "atoms_within_3.6_Å_of_the_guest_xyz": "O -1.14 -0.92 -2.16; O -0.70 2.35 -0.96; O 0.07 -1.25 2.40; O -2.70 -0.67 0.54; O 0.91 1.21 -2.48; O -1.14 1.03 2.57; P 0.03 2.50 -2.22; O -1.57 -3.00 0.25; Si -1.03 -0.43 3.26"}, "highest_top": {"distance_from_the_lowest_site_Å": 8.4, "film's_bonds_changed_since_then": "none", "neighbours_Å": "O 2.44, O 2.46, O 2.61, O 2.63, O 2.64, O 2.94", "guest's_Bader_charge_e": 0.87, "cell's_moment_μB": 0, "film's_strain_energy_eV": 1.19, "atoms_within_3.6_Å_of_the_guest_xyz": "O -1.54 1.55 1.11; O 1.31 -2.04 0.40; O 0.18 0.32 -2.59; O -0.91 2.22 -1.07; O 2.42 0.08 1.07; O 0.18 -2.22 -1.92; B -1.56 2.49 0.12; Si 2.13 -1.41 1.64; Si -0.90 1.55 -2.54; Si 0.53 -3.02 -0.58; O 1.04 -1.26 2.82; Si -0.07 -1.21 -3.14; O -0.92 -3.33 0.05; O -0.53 0.77 3.38; O 2.45 2.53 0.07"}, "hops": [{"top_eV": 2.2, "neighbours_at_the_top_Å": "O 2.44, O 2.46, O 2.61, O 2.63, O 2.64, O 2.94", "next_site_eV": 1.13, "neighbours_there_Å": "O 2.46, O 2.51, O 2.65, O 2.69, O 2.90, O 3.16, O 3.18", "guest_moves_Å": 10.6, "film's_largest_move_Å": 0.3, "lesser_sites_passed": 2}], "film's_bonds_changed_at_the_end": "none", "lasting_change_in_the_film_eV": 0.0}}}, "doubts": ["Some of these results are doubtful; see the notes after them."], "notes_on_the_results": {"doubts": ["In cell 1 a clearly lower chain goes 9.5 Å, so the barrier depends much on the distance that is asked."]}, "run_times": ["further relaxations at one charge, in r²SCAN at the searches' cutoff, in our DFT code, 2 runs (114 atoms): 852 to 1,097 s each on 8 vCPUs (AMD EPYC).", "a stretch of the search for hops, in r²SCAN at the searches' cutoff, in our DFT code, 3 runs (114 atoms): 6,976 to 7,357 s each on 16 vCPUs (Intel Xeon, Intel Xeon 6975P-C).", "single points in r²SCAN, with the search for lower states, in our DFT code, 5 runs (113 to 114 atoms): 64 to 241 s each on 8 vCPUs (AMD EPYC, Intel Xeon).", "single points in r²SCAN, then r²SCAN+rVV10, then PBEsol, with the search for lower states, in our DFT code, 4 runs (114 atoms): 56 to 88 s each on 8 vCPUs (AMD EPYC).", "single points in HSE06, then DD-PBE0, with the search for lower states, in our DFT code, 3 runs (114 atoms): 16 to 27 s each on one H100.", "relaxations of the film with the guest taken out, in r²SCAN at the searches' cutoff, in our DFT code, 2 runs (113 atoms): 353 to 1,051 s each on 4 vCPUs (Intel Xeon).", "single point with r²SCAN, then the RPA, in our DFT code, 2 runs (114 atoms): 52 s each on one H100.", "single points in HSE06, then DD-PBE0, with the search for lower states, in our DFT code (114 atoms): 154 s on 16 vCPUs (AMD EPYC)."]}